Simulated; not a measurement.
{"formula": "CaIr3Si7", "space_group": "R-3c", "property": "relaxed structure and formation energy", "method": {"name": "r²SCAN", "program": "dft", "known_error": "On alloys and other crystals with few anions or none in our tests, it missed measured formation enthalpies by 0.05 eV per atom and volumes by 1.5% on average. Its competing phases and elements may have used one too. Put on one zero, their energies agreed within 0.13 meV per atom in nine of ten, but about one magnetic run in fifty ended in another state."}, "notes": ["A learned potential took the relaxation's first steps, and DFT finished it. No distortion of lower symmetry was looked for, except any that an order of spins or orbitals brings, so the crystal may be unstable against one.", "The values with spin–orbit coupling rest on a further run, with no atom moved. All the others leave it out.", "The hull is built from a list of measured and predicted phases of these elements, in the same method. Most of those were relaxed by a learned potential and then loosely by DFT, which in a few left the potential's cell as it was.", "In our tests the cohesive energies of 22 transition metals missed by 0.4 eV per atom on average, and a compound carries its elements' errors in proportion.", "The states at the Fermi level are averaged over about 0.1 eV.", "A label such as Si1 counts that element's sites, in the structure's order.", "The formation energy is relative to fcc Ca, fcc Ir and diamond Si.", "Our list of phases has no other structure of this formula, so none was compared."], "structure": {"cell": {"a": 7.601, "c": 20.002}, "sites": [["Ca", "6b", 0, 0, 0], ["Ir", "18e", 0.3206, 0, 0.25], ["Si", "6a", 0, 0, 0.25], ["Si", "36f", 0.0129, 0.2016, 0.1372]], "relaxed_in": "r²SCAN", "before_relaxation": {"source": "a calculated one from the Materials Project", "space_group": "R-3c", "cell": {"a": 7.639, "c": 20.132}, "sites": [["Ca", "6b", 0, 0, 0], ["Ir", "18e", 0.3204, 0, 0.25], ["Si", "6a", 0, 0, 0.25], ["Si", "36f", 0.0132, 0.2037, 0.137]]}}, "values": {"formation_energy_eV_per_atom": -0.666, "energy_above_hull_meV_per_atom": 0, "cohesive_energy_eV_per_atom": 5.77, "band_gap_eV": 0.0, "states_at_fermi_level_per_eV_per_atom": 0.24, "unenhanced_sommerfeld_coefficient_mJ_per_K2_per_mol_of_atoms": 0.57, "density_g_per_cm3": 8.1, "volume_Å3_per_atom": 15.16, "magnetic_order": "none", "formation_energy_with_spin_orbit_eV_per_atom": -0.659, "band_gap_with_spin_orbit_eV": 0.0, "states_at_fermi_level_with_spin_orbit_per_eV_per_atom": 0.23, "dimensions_of_bonding": 3, "is_polar": false, "nearest_neighbours_Å": {"Ir–Si": 2.44, "Ca–Ir": 3.07}, "neighbours": {"Ca": "6 Ir at 3.07 Å and 12 Si (6 at 3.12 and 6 at 3.19 Å)", "Ir": "7 Si at 2.44 to 2.52 Å and 2 Ca at 3.07 Å", "Si1": "3 Ir at 2.44 Å and 6 Si at 2.70 Å", "Si2": "3 Ir (1 at 2.45, 1 at 2.46 and 1 at 2.52 Å), 5 Si (2 at 2.57, 1 at 2.70 and 2 at 2.77 Å) and 2 Ca at 3.12 and 3.19 Å"}, "lowest_mixture_of_other_formulas": [{"formula": "Ca2Ir3Si5", "space_group": "C2/c", "share_of_atoms": 0.455, "formation_energy_eV_per_atom": -0.862, "structure_is_from": "Alexandria"}, {"formula": "Ir3Si5", "space_group": "P2_1/c", "share_of_atoms": 0.364, "formation_energy_eV_per_atom": -0.666, "structure_is_from": "the Materials Project"}, {"formula": "Si", "share_of_atoms": 0.182}], "energy_above_that_mixture_meV_per_atom": -32}, "notes_on_the_results": {"notes": ["The relaxed crystal is itself among the listed phases, one from the Materials Project, and the Materials Project or the COD lists a sample in its space group.", "No moments survive from a start with parallel spins."]}, "run_times": {"relaxation_and_ground_state": ["The learned potential PET-MAD, first guess at the structure, which DFT may not use (22 atoms): 15 s on 4 vCPUs (AMD EPYC).", "r²SCAN single point, 2 runs (22 atoms): 13 s (3×3×3 k-mesh, spin-polarised) and 14 s (100 k-points, light settings) on 4 vCPUs (AMD EPYC).", "r²SCAN single point, 2 runs (22 atoms): 8 s (100 k-points, spin-polarised, light settings) and 11 s (320 k-points) on 16 vCPUs (AMD EPYC).", "r²SCAN relaxation (22 atoms, 5×5×5 k-mesh, 4 steps): 8 s on 16 vCPUs (AMD EPYC).", "r²SCAN single point with band energies (22 atoms, 5×5×5 k-mesh, bands at 101 k-points): 17 s on 16 vCPUs (AMD EPYC).", "r²SCAN single point with density of states (22 atoms, 4×4×4 k-mesh, 8×8×8 k-mesh for the density of states): 9 s on 16 vCPUs (AMD EPYC).", "r²SCAN+SOC single point with density of states (22 atoms, 4×4×4 k-mesh, 8×8×8 k-mesh for the density of states): 40 s on 16 vCPUs (AMD EPYC).", "Together these used 28 vCPU-minutes."]}}